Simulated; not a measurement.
{"formula": "Y2SiO5", "space_group": "C2/c", "property": "point defect", "of": {"defect": "N on O's site", "site": ["O", "8f", 0.0898, 0.4978, 0.1415]}, "method": {"name": "HSE06 supercell at one k-point, with the atoms relaxed from where r²SCAN left them after a search in PBEsol, and corrected for its size, with r²SCAN's changes of energy in a larger supercell of 192 atoms", "program": "VASP 6.6.1, with our DFT code for the band gap and the permittivities, and pydefect 0.10.1 for the correction", "known_error": "Only two deep acceptors' levels were checked, which were 0.06 and 0.13 eV deeper than measured; those tests had no larger supercell and no relaxation in the hybrid."}, "notes": ["Each charge's spin was chosen in PBEsol, at a k-point that splits degenerate levels, so a higher one may be the true one. Only the nearest neighbours are listed, so longer bonds may be left out. An element's sites are numbered in the order in which the structure lists them.", "The remaining notes are on the crystal's structure and ground state.", "The gap in r²SCAN is typically 20 to 30% too narrow, by our tests."], "caution": "Some of these results are doubtful; see the notes after them.", "values": {"host_band_gap_eV": 6.5, "stable_charges": null, "transition_levels": [{"charges": "+3/+2", "above_valence_band_eV": 0.74, "below_conduction_band_eV": 5.76}, {"charges": "+2/0", "above_valence_band_eV": null, "below_conduction_band_eV": null}, {"charges": "0/-1", "above_valence_band_eV": 2.62, "below_conduction_band_eV": 3.88}], "capture_of_a_carrier": {"charge_before": 0, "captures": "electron", "zero_phonon_line_eV": 3.88, "relaxation_energy_eV": 1.29, "mean_phonon_energy_meV": 69, "huang_rhys_factor": 18.7, "classical_barrier_to_nonradiative_capture_eV": 1.3, "emission_peak_if_radiative_eV": 2.59, "emission_width_at_300_K_eV": 0.75}}, "structure": {"cell": {"a": 14.431, "b": 6.739, "c": 10.426, "beta": 122.2}, "sites": [["Y", "8f", 0.0367, 0.2446, 0.4653], ["Y", "8f", 0.1416, 0.1234, 0.8352], ["Si", "8f", 0.1814, 0.4094, 0.3075], ["O", "8f", 0.0178, 0.0954, 0.8974], ["O", "8f", 0.0898, 0.4978, 0.1415], ["O", "8f", 0.1191, 0.2133, 0.3206], ["O", "8f", 0.2036, 0.1466, 0.6751], ["O", "8f", 0.2005, 0.4319, 0.9371]], "relaxed_in": "r²SCAN", "starting_structure": "a measured one from the Crystallography Open Database"}, "ground_state": {"method": "r²SCAN", "program": "our DFT code", "energy_above_hull_meV_per_atom": 0, "magnetic_order": "none"}, "notes_on_the_results": {"notes": ["Charges from +3 to −1 were calculated, in a supercell of 96 atoms whose images lie 10.4 Å apart. There, at one mean-value k-point, away from Γ, VASP relaxed 98 defect structures with PBEsol, and then, with r²SCAN, the best at each charge that the defect held. A relaxation stops, often at its first step in the second functional, once it is predicted to gain under 4 meV more in the first or 8 meV in the second, and that gain is counted. One that runs out of steps may have up to 50 meV left. The size correction (after Kumagai and Oba) uses a static permittivity of 10.0 to 12.0 by axis. Each of three sites of O had its own search through the charges. The numbers here are for the site O2, on which the defect costs least in r²SCAN, to within 0.05 eV, at a charge of 0. Of the five sites that O has, only three were calculated.", "VASP then relaxed the perfect cell and five of the defect's structures in HSE06, on the same lattice. The perfect cell's atoms moved by up to 0.06 Å, which gained 0.08 eV, and the defect's structures were given the same moves beforehand. The valence-band top is the perfect cell's highest level, moved by r²SCAN's step from its k-point to the true top. The gap of 6.50 eV is HSE06's by our DFT code on r²SCAN's structure, less the 0.01 eV by which relaxing narrowed it at the cell's k-point.", "The study in r²SCAN has these doubts. The closed shell at a charge of +1 came out unstable beside a stable open one, from whose structure it wasn't started. So a lower form or spin of it may have been missed, and its energy and levels aren't settled. The hybrid started only from its structures, so a level beside a charge of +1 isn't settled here either.", "With r²SCAN, VASP also relaxed the states that are stable or nearly so in a larger supercell, of 192 atoms whose images lie 13.5 Å apart, and corrected them likewise. That changed their energies by +0.08 eV at +3, −0.03 eV at +2, −0.10 eV at +1, 0.00 eV at 0 and +0.02 eV at −1. HSE06 wasn't run in that cell, and its energies at those charges are given the same changes. A still larger cell might move a level by up to as much again, either way.", "As the Fermi level rises through the gap, the defect's charge seems to go from +3 to +2, then 0, then −1. (+3/+2) lies 0.74 eV above the valence-band top and 5.76 eV below the conduction-band bottom. (+2/0) isn't settled, and came out 1.80 eV above the valence-band top and 4.70 eV below the conduction-band bottom. It takes more than one electron at once (negative U), and there the charge +1 lies 0.13 eV higher. (0/−1) lies 2.62 eV above the valence-band top and 3.88 eV below the conduction-band bottom.", "Counting from the valence-band top, the study from r²SCAN's energies, in HSE06's gap of 6.51 eV on r²SCAN's structure, has (+3/+2) at 0.63 eV; (+2/0) at 1.68 eV; (0/−1) at 2.62 eV. Not all of that study's levels are settled.", "At a charge of −1, it has 1 Si at 1.66 Å and 2 Y at 2.23 to 2.29 Å, where O had 1 Si at 1.63 Å and 2 Y at 2.28 to 2.34 Å. At a charge of 0, with one unpaired electron and 81% of the atoms' spin on one N, it has 1 Si at 1.72 Å and 2 Y at 2.37 to 2.43 Å, where O had 1 Si at 1.63 Å and 2 Y at 2.28 to 2.34 Å. At a charge of +2, with one unpaired electron and 84% of the atoms' spin on one N and one O, it has 1 O at 1.35 Å, 1 Si at 1.80 Å and 1 Y at 2.39 Å, where O had 1 Si at 1.63 Å and 2 Y at 2.28 to 2.34 Å (of which 1 Y is now 2.49 Å away), and lies 0.3 Å off the site, and one O atom has moved 1.6 Å towards the defect's site. At a charge of +3, with two unpaired electrons and 88% of the atoms' spin on one N and one O, it has 1 O at 1.25 Å, where O had 1 Si at 1.63 Å and 2 Y at 2.28 to 2.34 Å (of which 2 Y are now 2.71 to 2.90 Å away and 1 Si is now 1.85 Å away), and lies 0.4 Å off the site, and one O atom has moved 1.5 Å towards the defect's site.", "The defect's own relaxation in HSE06 gained 0.06 eV at +3, 0.13 eV at +2, 0.05 eV at +1, 0.02 eV at 0 and 0.01 eV at −1.", "At a charge of 0 the defect can capture an electron from the conduction-band bottom, which frees 3.88 eV. The atoms then move, by 2.6 amu^½ Å in mass-weighted distance, and give 1.29 eV to phonons, so the emission peaks at 2.59 eV. Of that relaxation, 0.41 eV is the correction for the cell's size, mostly for the ions' polarisation beyond it. The motion and its forces are only those within the cell. By the forces that set off that motion, the phonons' mean energy is 69 meV, and so the Huang–Rhys factor is 19. That makes the band 0.70 eV wide at half its height in the cold, and 0.75 eV at 300 K. The two states' parabolas cross 1.3 eV up, which is the classical barrier to capture without light. Any error in HSE06's gap passes into these energies. Stiff modes rule the phonons' mean energy, so the Huang–Rhys factor is a lower bound. In our one test, HSE06 put the emission of C in GaN 0.6 eV too low.", "The levels on the other sites are only for information, and are from r²SCAN's energies in the first supercell, counted from HSE06's valence-band top. On O3 it costs 0.23 eV less in mid-gap, and has (+3/+2) at 0.50 eV; (+2/0) at 1.34 eV; (0/−1) at 2.31 eV. On O1 it costs 0.51 eV more in mid-gap, and has (+3/+2) at 1.27 eV; (+2/0) at 2.27 eV; (0/−1) at 2.72 eV.", "In the study in r²SCAN, the last hole at a charge of +3 is bound hardly more deeply, if at all, than one that traps itself in the perfect crystal, which gains 0.97 eV with its self-interaction avoided. So it may belong or pass to the host, and that charge may not be stable. HSE06 often makes so wide a gap too narrow, by a few tenths of an eV or, in the widest, by over 2 eV, so levels may lie further from one edge or both than is given, and one just inside the true gap may be missed."]}, "run_times": {"this_property": ["Our DFT code, r²SCAN single point (32 atoms, 30 k-points): 17 s on 4 vCPUs (Intel Xeon 6975P-C).", "Our DFT code, HSE06 single point with band energies (32 atoms, 16 k-points, bands at 4 k-points): 2.1 min on 16 vCPUs (AMD EPYC).", "Our DFT code, r²SCAN single point with band energies (32 atoms, 60 k-points, bands at 4 k-points): 10 s on 16 vCPUs (AMD EPYC).", "Our DFT code, r²SCAN DFPT Γ-point phonons, permittivity and Born charges with their ground state (32 atoms, 30 k-points, further k-points of its own for the field's response): 86 s on 16 vCPUs (AMD EPYC).", "pydefect, finite-size charge corrections, 109 runs: 1 to 4 s each on 4 vCPUs, summing to 4.3 min.", "Its runs, timed or not, include those on the perfect crystal, and the semilocal search for the defect's structures."]}}